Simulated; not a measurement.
{"formula": "InAl3Sb4", "space_group": "P-43m", "property": "electronic permittivity and Born charges", "method": {"name": "HSE06 perturbation theory, with the ions held, on the structure from r²SCAN+rVV10", "program": "dft", "known_error": "In our tests of HSE06 on 19 crystals without moments, the electronic permittivity was typically 2% from the measured one, and at worst 35% too low."}, "notes": ["The indices and the reflectance, at normal incidence, hold well below the gap and above the vibrations, and the polarisability is by Clausius and Mossotti's relation.", "Tensors have x along a and y in the plane of a and b, and a Born tensor is that of the atom at its site's listed position, with a row for each direction of the field.", "The structure's stability wasn't tested in HSE06.", "The values leave out spin–orbit coupling.", "The remaining notes are on the crystal's structure and ground state.", "Without spin–orbit coupling, a narrow gap in r²SCAN+rVV10 of a compound of Sb, Te, Hg or Tl can be too wide as well as too narrow.", "With spin–orbit coupling a gap in r²SCAN+rVV10 is usually too narrow, so it needn't be nearer the real one than the gap without."], "caution": "Some of these results are doubtful; see the notes after them.", "structure": {"cell": {"a": 6.245}, "sites": [["In", "1a", 0, 0, 0], ["Al", "3c", 0, 0.5, 0.5], ["Sb", "4e", 0.2582, 0.2582, 0.2582]], "relaxed_in": "r²SCAN+rVV10", "starting_structure": "an ordered model of a disordered alloy, made by putting other elements into a structure from the Materials Project or the Crystallography Open Database and relaxing it with the learned potential PET-OMat"}, "values": {"electronic_permittivity": 10.7, "refractive_index": 3.26, "principal_refractive_indices": [3.265, 3.265, 3.265], "birefringence": 0.0, "reflectance_below_the_gap": 0.282, "electronic_polarisability_Å3_per_formula_unit": 44.4, "electronic_permittivity_tensor": [[10.7, 0, 0], [0, 10.7, 0], [0, 0, 10.7]], "born_charges_e": [{"site": "In", "mean": 2.13}, {"site": "Al", "mean": 1.86, "tensor": [[1.97, 0, 0], [0, 1.81, 0], [0, 0, 1.81]]}, {"site": "Sb", "mean": -1.93, "tensor": [[-1.93, 0.04, 0.04], [0.04, -1.93, 0.04], [0.04, 0.04, -1.93]]}]}, "ground_state": {"method": "r²SCAN+rVV10", "program": "dft", "energy_above_hull_meV_per_atom": 6, "magnetic_order": "none"}, "notes_on_the_results": {"notes": ["Where the gap without exact exchange is narrow or closed, as it is here, HSE06's electronic permittivity can be far off."]}, "run_times": {"this_property": ["HSE06 single point (8 atoms, 32 k-points): 9 s on 16 vCPUs (AMD EPYC).", "HSE06 DFPT permittivity and Born charges with their ground state (8 atoms, 32 k-points, 384-point non-uniform k-mesh for the field's response in a reduced basis, 2×2×2 k-mesh for the exact exchange in that response): 12 min on 32 vCPUs (Intel Xeon).", "Together these used 6.4 vCPU-hours."]}}